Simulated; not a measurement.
{"formula": "Sc2ZrRu5Si2", "space_group": "P4/mbm", "property": "relaxed structure and formation energy", "method": {"name": "r²SCAN", "program": "dft", "known_error": "On alloys and other crystals with few anions or none in our tests, it missed measured formation enthalpies by 0.05 eV per atom and volumes by 1.5% on average. Its competing phases and elements may have used any of our builds. Put on one zero, their energies agreed within 0.13 meV per atom in nine of ten, but about one magnetic run in fifty ended in another state."}, "notes": ["A learned potential took the relaxation's first steps, and DFT finished it. No distortion of lower symmetry was looked for, except any that an order of spins or orbitals brings, so the crystal may be unstable against one.", "The hull is built from a list of measured and predicted phases of these elements, in the same method. Most of those were relaxed by a learned potential and then loosely by DFT, which in a few left the potential's cell as it was.", "In our tests the cohesive energies of 22 transition metals missed by 0.4 eV per atom on average, and a compound carries its elements' errors in proportion.", "The states at the Fermi level are averaged over about 0.1 eV.", "A label such as Ru1 counts that element's sites, in the structure's order.", "Our list of phases has no other structure of this formula, so none was compared."], "values": {"formation_energy_eV_per_atom": -0.742, "energy_above_hull_meV_per_atom": 23, "cohesive_energy_eV_per_atom": 6.2, "band_gap_eV": 0.0, "states_at_fermi_level_per_eV_per_atom": 0.65, "unenhanced_sommerfeld_coefficient_mJ_per_K2_per_mol_of_atoms": 1.53, "density_g_per_cm3": 7.89, "volume_Å3_per_atom": 15.62, "magnetic_order": "none", "dimensions_of_bonding": 3, "is_polar": false, "nearest_neighbours_Å": {"Ru–Si": 2.34, "Zr–Ru": 2.72, "Sc–Si": 2.79}, "neighbours": {"Sc": "3 Si (1 at 2.79 and 2 at 2.98 Å), 10 Ru (2 at 2.89, 4 at 3.02 and 4 at 3.11 Å), 2 Sc at 3.23 Å and 2 Zr at 3.64 Å", "Zr": "8 Ru at 2.72 Å, 2 Zr at 3.23 Å and 4 Sc at 3.64 Å", "Ru1": "4 Si at 2.39 Å, 4 Sc at 2.89 Å and 4 Ru at 2.93 Å", "Ru2": "2 Si at 2.34 Å (87° apart), 2 Zr at 2.72 Å, 4 Ru (1 at 2.93, 1 at 3.04 and 2 at 3.09 Å) and 4 Sc (2 at 3.02 and 2 at 3.11 Å)", "Si": "6 Ru (4 at 2.34 and 2 at 2.39 Å) and 3 Sc (1 at 2.79 and 2 at 2.98 Å)"}, "shortest_distances_of_other_pairs_Å": {"Si–Si": 3.23, "Zr–Si": 3.88}, "lowest_mixture_of_other_formulas": [{"formula": "Sc2Ru5Si3", "space_group": "P4/mbm", "share_of_atoms": 0.667, "formation_energy_eV_per_atom": -0.788, "structure_is_by_analogy": true}, {"formula": "ScZr2Ru3", "space_group": "P-3m1", "share_of_atoms": 0.2, "formation_energy_eV_per_atom": -0.73, "structure_is_from": "Alexandria"}, {"formula": "ScZrRu2", "space_group": "Fm-3m", "share_of_atoms": 0.133, "formation_energy_eV_per_atom": -0.706, "structure_is_from": "the Materials Project"}], "energy_above_that_mixture_meV_per_atom": 23}, "structure": {"cell": {"a": 9.834, "c": 3.23}, "sites": [["Sc", "4g", 0.1725, 0.6725, 0], ["Zr", "2a", 0, 0, 0], ["Ru", "2c", 0, 0.5, 0.5], ["Ru", "8j", 0.0707, 0.2109, 0.5], ["Si", "4g", 0.3731, 0.8731, 0]], "relaxed_in": "r²SCAN", "before_relaxation": {"source": "a calculated one from the Alexandria database", "space_group": "P4/mbm", "cell": {"a": 9.914, "c": 3.237}, "sites": [["Sc", "4g", 0.1727, 0.6727, 0], ["Zr", "2a", 0, 0, 0], ["Ru", "2c", 0, 0.5, 0.5], ["Ru", "8j", 0.07, 0.2104, 0.5], ["Si", "4g", 0.3732, 0.8732, 0]]}}, "notes_on_the_results": {"notes": ["The formation energy is relative to hcp Sc (ferromagnetic in r²SCAN, unlike the real metal; the moments lower that metal by about 40 meV per Sc atom), ω-Zr (lower in r²SCAN than its usual form), hcp Ru and diamond Si.", "The relaxed crystal is itself among the listed phases, one from Alexandria.", "No lower state came from starting with parallel or opposed spins."]}, "run_times": {"relaxation_and_ground_state": ["The learned potential PET-MAD, first guess at the structure, which DFT may not use (20 atoms): 17 s on 4 vCPUs (AMD EPYC).", "r²SCAN single point, 5 runs (20 atoms): from 19 s (108 k-points, light settings) to 41 s (108 k-points, spin-polarised, light settings) on 4 vCPUs (Intel Xeon), summing to 2.8 min.", "r²SCAN single point, 6 runs: from 12 s (20 atoms, 288 k-points) to 61 s (40 atoms, 54 k-points, spin-polarised, light settings) on 16 vCPUs (Intel Xeon), summing to 3.3 min.", "r²SCAN relaxation (20 atoms, 126 k-points, 5 steps): 27 s on 16 vCPUs (Intel Xeon).", "r²SCAN single point with band energies (20 atoms, 144 k-points, bands at 84 k-points): 30 s on 16 vCPUs (Intel Xeon).", "Together these used 80 vCPU-minutes."]}}